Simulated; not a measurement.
{"formula": "KNaAsSe3", "space_group": "Cmcm", "property": "Bader charges", "method": {"name": "r²SCAN+rVV10, with Bader's analysis of the density", "program": "our DFT code", "known_error": "In our tests on over 100 crystals, our DFT code's and VASP's mean charges of an element differed by 0.01 e in the median, and by about 0.3 e at most, in perchlorates, where our DFT code's match a calculation with all the electrons."}, "notes": ["Sites are numbered by element in the order of the structure's list, and are given only where an element's atoms differ by 0.05 e or more.", "A Bader charge is not an oxidation state: in a salt it's usually smaller, and in an alloy it also counts how the atoms share the space.", "Our own script averages the atoms' charges, and gives any maximum of the density on a bond between two like atoms of a non-metal or metalloid to those atoms.", "Electrons between the atoms, as in an electride, count as an atom's unless the density has a maximum there."], "values": {"mean_charges_e": {"K": 0.82, "Na": 0.85, "As": 0.51, "Se": -0.73}, "charges_of_unlike_sites_e": {"Se1": -0.67, "Se2": -0.76}, "mean_basin_volumes_Å3": {"K": 21.9, "Na": 9.7, "As": 19.9, "Se": 39.5}}, "structure": {"cell": {"a": 4.488, "b": 13.49, "c": 11.232}, "sites": [["K", "4c", 0, 0.2634, 0.25], ["Na", "4a", 0, 0, 0], ["As", "4c", 0, 0.5424, 0.25], ["Se", "4c", 0, 0.9536, 0.25], ["Se", "8f", 0, 0.3576, 0.5819]], "relaxed_in": "r²SCAN+rVV10", "starting_structure": "a calculated one from the Alexandria database"}, "ground_state": {"method": "r²SCAN+rVV10", "program": "our DFT code", "energy_above_hull_meV_per_atom": 35, "magnetic_order": "none"}, "run_times": {"this_property": ["Our DFT code, r²SCAN+rVV10 single point with Bader charges (12 atoms, 288 k-points): 37 s on 16 vCPUs (Intel Xeon)."]}}